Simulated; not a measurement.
{"formula": "Sc2CuZn16", "space_group": "R3m", "property": "electric field gradients and quadrupole couplings", "method": {"name": "r²SCAN", "program": "dft", "known_error": "In our tests on 74 crystals, 83 quadrupole couplings of various elements lay typically 10% from the measured ones, and within 25% four times in five, though small ones can be far off."}, "notes": ["The gradients are for atoms at rest. Vzz is the tensor's principal value of largest size. A coupling is the size of eQVzz/h, for the isotope's tabulated quadrupole moment Q (Stone, IAEA, INDC(NDS)-0833, 2021). A site's number counts its element's sites in the structure's order."], "caution": "Some of these results are doubtful; see the notes after them.", "structure": {"cell": {"a": 8.694, "c": 12.841}, "sites": [["Sc", "3a", 0, 0, 0], ["Sc", "3a", 0, 0, 0.3355], ["Cu", "3a", 0, 0, 0.5672], ["Zn", "3a", 0, 0, 0.7665], ["Zn", "9b", 0.1635, 0.8365, 0.1514], ["Zn", "9b", 0.1642, 0.8358, 0.4998], ["Zn", "9b", 0.1723, 0.8277, 0.8485], ["Zn", "18c", 0.0349, 0.3682, 0.3328]], "relaxed_in": "r²SCAN", "starting_structure": "a calculated one from the Alexandria database"}, "values": {"sites": {"Sc1": {"Vzz_1e21_V_per_m2": 0.05, "asymmetry": 0.0, "isotope": "45Sc", "quadrupole_coupling_size_MHz": 0.273, "highest_NQR_line_MHz": 0.058}, "Sc2": {"Vzz_1e21_V_per_m2": -0.2, "asymmetry": 0.0, "isotope": "45Sc", "quadrupole_coupling_size_MHz": 1.06, "highest_NQR_line_MHz": 0.228}, "Cu": {"Vzz_1e21_V_per_m2": -1.52, "asymmetry": 0.0, "Vzz_axis": "along c (towards a neighbouring Zn)", "isotope": "63Cu", "quadrupole_coupling_size_MHz": 8.11, "highest_NQR_line_MHz": 4.05}, "Zn1": {"Vzz_1e21_V_per_m2": -3.12, "asymmetry": 0.0, "isotope": "67Zn", "quadrupole_coupling_size_MHz": 9.21, "highest_NQR_line_MHz": 2.76}, "Zn2": {"Vzz_1e21_V_per_m2": 1.72, "asymmetry": 0.55, "isotope": "67Zn", "quadrupole_coupling_size_MHz": 5.09, "highest_NQR_line_MHz": 1.45}, "Zn3": {"Vzz_1e21_V_per_m2": -0.68, "asymmetry": 0.32, "isotope": "67Zn", "quadrupole_coupling_size_MHz": 2.02, "highest_NQR_line_MHz": 0.593}, "Zn4": {"Vzz_1e21_V_per_m2": -1.76, "asymmetry": 0.68, "isotope": "67Zn", "quadrupole_coupling_size_MHz": 5.21, "highest_NQR_line_MHz": 1.45}, "Zn5": {"Vzz_1e21_V_per_m2": -2.74, "asymmetry": 0.79, "isotope": "67Zn", "quadrupole_coupling_size_MHz": 8.09, "highest_NQR_line_MHz": 2.22}}}, "ground_state": {"method": "r²SCAN", "program": "dft", "energy_above_hull_meV_per_atom": 9, "magnetic_order": "none"}, "notes_on_the_results": {"notes": ["At Cu, a coarser mesh of k-points changes the gradient by 7%.", "By Löwdin's projections, Cu's d orbitals hold 9.81 electrons, and dxy + dx²−y² − (dxz + dyz)/2 − dz² is 0.00, with z along the axis of Vzz. These counts move charge from anions to cations, so they compare only between sites with like neighbours, and to about 0.03 electron. A positive imbalance makes Vzz more positive, but uneven p orbitals, which aren't counted, often outweigh it.", "At Sc1, Sc2, Zn1, Zn2, Zn3, Zn4 and Zn5, a coarser mesh of k-points may change the gradient by up to a quarter, or by 0.04 × 10²¹ V/m² where it is small."]}, "run_times": {"this_property": ["r²SCAN single point with electric field gradients, 2 runs (19 atoms): 28 s (400 k-points) and 55 s (864 k-points) on 16 vCPUs (AMD EPYC).", "r²SCAN single point (19 atoms, 400 k-points): 59 s on 16 vCPUs (Intel Xeon).", "Together these used 38 vCPU-minutes."]}}